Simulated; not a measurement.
{"formula": "K6Na3GaP4", "space_group": "P6_3/mmc", "property": "relaxed structure and formation energy", "method": {"name": "r²SCAN+rVV10", "program": "dft"}, "notes": ["A learned potential took the relaxation's first steps, and DFT finished it. No distortion of lower symmetry was looked for, except any that an order of spins or orbitals brings, so the crystal may be unstable against one.", "The hull is built from a list of measured and predicted phases of these elements, in the same method. Most of those were relaxed by a learned potential and then loosely by DFT, which in a few left the potential's cell as it was.", "A label such as P1 counts that element's sites, in the structure's order.", "Our list of phases has no other structure of this formula, so none was compared.", "The gap in r²SCAN+rVV10 is typically 20 to 30% too narrow, by our tests."], "values": {"formation_energy_eV_per_atom": -0.519, "energy_above_hull_meV_per_atom": 0, "cohesive_energy_eV_per_atom": 2.39, "band_gap_eV": 1.43, "gap_is_direct": false, "least_direct_gap_eV": 1.46, "density_g_per_cm3": 2.25, "volume_Å3_per_atom": 26.22, "magnetic_order": "none", "dimensions_of_bonding": 3, "is_polar": false, "nearest_neighbours_Å": {"Ga–P": 2.32, "Na–P": 3.06, "K–Na": 3.23}, "neighbours": {"K": "3 Na (1 at 3.23 and 2 at 3.54 Å), 5 P (2 at 3.36, 1 at 3.39 and 2 at 3.62 Å), 5 K (2 at 3.47, 2 at 3.50 and 1 at 4.00 Å) and 1 Ga at 3.52 Å", "Na": "4 P (2 at 3.06 and 2 at 3.10 Å), 6 K (2 at 3.23 and 4 at 3.54 Å), 2 Na at 3.31 Å and 1 Ga at 3.47 Å", "Ga": "3 P at 2.32 Å, 3 Na at 3.47 Å and 6 K at 3.52 Å", "P1": "6 Na at 3.10 Å and 6 K at 3.39 Å [PNa₆K₆ icosahedron]", "P2": "1 Ga at 2.32 Å, 2 Na at 3.06 Å and 8 K (4 at 3.36 and 4 at 3.62 Å)"}, "lowest_mixture_of_other_formulas": [{"formula": "K2NaP", "space_group": "P6_3/mmc", "share_of_atoms": 0.571, "formation_energy_eV_per_atom": -0.418, "structure_is_by_analogy": true}, {"formula": "K2NaGaP2", "space_group": "Ibam", "share_of_atoms": 0.429, "formation_energy_eV_per_atom": -0.604, "structure_is_from": "the Materials Project"}], "energy_above_that_mixture_meV_per_atom": -21}, "structure": {"cell": {"a": 9.316, "c": 9.767}, "sites": [["K", "12k", 0.2081, 0.4162, 0.545], ["Na", "6h", 0.1183, 0.2366, 0.25], ["Ga", "2c", "1/3", "2/3", 0.25], ["P", "2a", 0, 0, 0], ["P", "6h", 0.477, 0.954, 0.25]], "relaxed_in": "r²SCAN+rVV10", "before_relaxation": {"source": "a guess, made by putting other elements into another crystal's structure, and relaxing or resizing it with learned potentials", "space_group": "P6_3/mmc", "cell": {"a": 9.363, "c": 9.866}, "sites": [["K", "12k", 0.2075, 0.415, 0.5468], ["Na", "6h", 0.1189, 0.2378, 0.25], ["Ga", "2c", "1/3", "2/3", 0.25], ["P", "2a", 0, 0, 0], ["P", "6h", 0.4767, 0.9534, 0.25]]}}, "notes_on_the_results": {"notes": ["Through its 4 P, Na shares edges with 2 Na and 1 Ga, and corners with 8 Na (Na–P–Na 116 to 180°). Through its 3 P, Ga shares edges with 3 Na. That count leaves out K.", "The formation energy is relative to bcc K, bcc Na, α-Ga and black P (measured enthalpies usually start from red P or else from white P, which lies higher).", "The relaxed crystal is itself among the listed phases, one built by analogy with a form of K₆Na₃GaSb₄.", "No moments survive from a start with parallel spins.", "The band gap is indirect, from K to Γ. The least direct gap lies at Γ."], "on_the_method": {"known_error": "On compounds with a large volume per atom in our tests, it missed measured formation enthalpies by 0.06 eV per atom and volumes by 1.7% on average. Its competing phases and elements may have used any of our builds. Put on one zero, their energies agreed within 0.13 meV per atom in nine of ten, but about one magnetic run in fifty ended in another state."}}, "run_times": {"relaxation_and_ground_state": ["The learned potential PET-MAD, first guess at the structure, which DFT may not use (28 atoms): 14 s on 4 vCPUs (Intel Xeon).", "r²SCAN+rVV10 single point, 2 runs (28 atoms): 14 s (4×4×4 k-mesh) and 20 s (3×3×3 k-mesh, spin-polarised) on 16 vCPUs (Intel Xeon).", "r²SCAN+rVV10 relaxation (28 atoms, 3×3×3 k-mesh, 5 steps): 16 s on 16 vCPUs (Intel Xeon).", "r²SCAN+rVV10 single point with band energies, 2 runs (28 atoms, 3×3×3 k-mesh): 10 s (bands at 12 k-points) and 32 s (bands at 40 k-points) on 16 vCPUs (Intel Xeon).", "Together these used 25 vCPU-minutes."]}}